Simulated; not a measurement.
{"series": "Capture at the levels of C_O–N_O in α-Al₂O₃", "what_changes": "the charge", "about": "These values are gathered from the members' own records, and the series may have further members that aren't given here. A pair of members is compared in the methods that have both. The methods disagree on it if two put it in opposite orders, each by more than any stated margin, and it's otherwise too close to tell if one is within that margin. Signs are counted likewise. A percentage is null where the mean size is within the margin. Agreement between methods doesn't show that they're right.", "quantities": [{"quantity": "the level above the valence band, in eV", "methods_and_checks": ["DFT, in supercells of 120 to 224 sites, with the screened hybrid HSE06, r²SCAN with 1/ε∞ of exact exchange (DD-r²SCAN), the middle-range hybrid HISS and plain r²SCAN. Each has its own band edges and its own curves, along the line between the two charges' minima. A small v is a vacancy. HSE06's levels passed their lab check, missing 55 measured ones, mostly in Si, Ge and GaN, by 0.13 eV on average (10% of the gap), while HISS's and r²SCAN's failed it. HSE06's differences within a host missed by 0.14 eV, nearly their own mean size, its only three in oxides were about 0.4 eV too shallow, and no gate oxide or silicon nitride was checked."], "members": [{"member": "(+3/+2)", "note": "Its own record has further notes. In C_O–N_O(+3), C has left its site. In C_O–N_O(+2), C has left its site.", "HSE06": 2.66, "DD-r²SCAN": 3.65, "HISS": 3.27}, {"member": "(+2/+1)", "note": "Its own record has further notes. In C_O–N_O(+2), C has left its site.", "HSE06": 3.2, "DD-r²SCAN": 4.11, "HISS": 3.79, "r²SCAN": 2.24}, {"member": "(+1/0)", "note": "Its own record has further notes.", "HSE06": 3.51, "DD-r²SCAN": 4.61, "HISS": 4.14, "r²SCAN": 2.74}, {"member": "(0/-1)", "HSE06": 4.21, "DD-r²SCAN": 5.39, "HISS": 4.93, "r²SCAN": 3.46}, {"member": "(-1/-2)", "note": "Its own record has further notes.", "HSE06": 5.02, "DD-r²SCAN": 5.91, "HISS": 5.58, "r²SCAN": 4.1}], "agreement": {"margin": 0.03, "all methods": {"on_each_member's_sign": {"agree": 5, "disagree": 0}, "on_each_pair's_order": {"agree": 10, "disagree": 0}}, "DD-r²SCAN against HSE06": {"on_each_member's_sign": {"agree": 5, "disagree": 0}, "on_each_pair's_order": {"agree": 10, "disagree": 0}, "mean_difference": 1.01, "mean_absolute_difference_as_percent_of_the_mean_size": 27.3, "mean_absolute_difference_in_changes_between_members_as_percent_of_their_mean_size": 13.4}, "HISS against HSE06": {"on_each_member's_sign": {"agree": 5, "disagree": 0}, "on_each_pair's_order": {"agree": 10, "disagree": 0}, "mean_difference": 0.622, "mean_absolute_difference_as_percent_of_the_mean_size": 16.7, "mean_absolute_difference_in_changes_between_members_as_percent_of_their_mean_size": 6.3}, "r²SCAN against HSE06": {"on_each_member's_sign": {"agree": 4, "disagree": 0}, "on_each_pair's_order": {"agree": 6, "disagree": 0}, "mean_difference": -0.85, "mean_absolute_difference_as_percent_of_the_mean_size": 21.3, "mean_absolute_difference_in_changes_between_members_as_percent_of_their_mean_size": 12.7}}}, {"quantity": "the mean of the two charges' relaxation energies, in eV", "methods_and_checks": ["DFT, in supercells of 120 to 224 sites, with the screened hybrid HSE06, r²SCAN with 1/ε∞ of exact exchange (DD-r²SCAN), the middle-range hybrid HISS and plain r²SCAN. Each has its own band edges and its own curves, along the line between the two charges' minima. A small v is a vacancy. These missed their lab check: 20 in HSE06, mostly in GaN, were too large by 0.17 eV on average (53% of their mean), as an offset and not a factor, though changes within a host were good to 28%."], "members": [{"member": "(+3/+2)", "note": "Its own record has further notes. In C_O–N_O(+3), C has left its site. In C_O–N_O(+2), C has left its site.", "DD-r²SCAN": 1.8, "HISS": 1.81}, {"member": "(+2/+1)", "note": "Its own record has further notes. In C_O–N_O(+2), C has left its site. HSE06's rests on an extended curve.", "HSE06": 3.38, "DD-r²SCAN": 3.49, "HISS": 3.53, "r²SCAN": 3.08}, {"member": "(+1/0)", "note": "Its own record has further notes.", "HSE06": 1.5, "DD-r²SCAN": 1.6, "HISS": 1.6, "r²SCAN": 1.47}, {"member": "(0/-1)", "HSE06": 1.64, "DD-r²SCAN": 1.74, "HISS": 1.74, "r²SCAN": 1.64}, {"member": "(-1/-2)", "note": "Its own record has further notes.", "HSE06": 2.9, "DD-r²SCAN": 3.09, "HISS": 3.2, "r²SCAN": 2.65}]}, {"quantity": "the classical barrier to capturing an electron, in eV, where the level is in the gap and the curves give one under 2.5", "methods_and_checks": ["DFT, in supercells of 120 to 224 sites, with the screened hybrid HSE06, r²SCAN with 1/ε∞ of exact exchange (DD-r²SCAN), the middle-range hybrid HISS and plain r²SCAN. Each has its own band edges and its own curves, along the line between the two charges' minima. A small v is a vacancy. These missed their lab check: half of 16 in HSE06 were 0.12 to 2.3 eV where the measured activation energy is under 0.09, so a high one doesn't show that the real capture is slow."], "members": [{"member": "(+3/+2)", "note": "Its own record has further notes. In C_O–N_O(+3), C has left its site. In C_O–N_O(+2), C has left its site."}, {"member": "(+2/+1)", "note": "Its own record has further notes. In C_O–N_O(+2), C has left its site. HSE06's, DD-r²SCAN's, HISS's and r²SCAN's rest on an extended curve.", "HSE06": 0.0, "DD-r²SCAN": 0.04, "HISS": 0.0, "r²SCAN": 0.0}, {"member": "(+1/0)", "note": "Its own record has further notes."}, {"member": "(0/-1)"}, {"member": "(-1/-2)", "note": "Its own record has further notes. HSE06's rests on an extended curve.", "HSE06": 0.05, "DD-r²SCAN": 0.0, "HISS": 0.03, "r²SCAN": 0.02}]}, {"quantity": "the classical barrier to capturing a hole, in eV, where the level is in the gap and the curves give one under 2.5", "methods_and_checks": ["DFT, in supercells of 120 to 224 sites, with the screened hybrid HSE06, r²SCAN with 1/ε∞ of exact exchange (DD-r²SCAN), the middle-range hybrid HISS and plain r²SCAN. Each has its own band edges and its own curves, along the line between the two charges' minima. A small v is a vacancy. These missed their lab check: half of 16 in HSE06 were 0.12 to 2.3 eV where the measured activation energy is under 0.09, so a high one doesn't show that the real capture is slow."], "members": [{"member": "(+3/+2)", "note": "Its own record has further notes. In C_O–N_O(+3), C has left its site. In C_O–N_O(+2), C has left its site."}, {"member": "(+2/+1)", "note": "Its own record has further notes. In C_O–N_O(+2), C has left its site. HSE06's is not found, as the level stops moving."}, {"member": "(+1/0)", "note": "Its own record has further notes."}, {"member": "(0/-1)", "note": "HSE06's, HISS's and r²SCAN's rest on an extended curve."}, {"member": "(-1/-2)", "note": "Its own record has further notes. HSE06's is over 2.5."}]}]}